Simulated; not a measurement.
{"formula": "C16H14Ag2CuN6", "space_group": "C2/c", "property": "refractive index and optical absorption", "method": {"name": "r²SCAN+rVV10 by independent particles, moved to HSE06's gap, without excitons, local fields, phonons or spin–orbit coupling", "program": "dft", "known_error": "We have no test on magnets, and in our tests on 54 other crystals with direct gaps over 1.2 eV, it missed the refractive index measured below the gap by 3% on average."}, "notes": ["The onsets share the error of HSE06's gap. In our tests on 44 magnetic insulators of 3d metals, HSE06 missed the measured gap, mostly an edge of absorption, by 0.7 eV on average, and was usually too wide.", "Coordinates of k are in the reciprocal axes of the conventional cell.", "The remaining notes are on the crystal's structure and ground state.", "Without a U, the gap in r²SCAN+rVV10 of a compound with moments on an open d shell can be several times too narrow.", "r²SCAN+rVV10 can choose the wrong magnetic order, or give one to a crystal that really has none."], "caution": "Some of these results are doubtful; see the notes after them.", "values": {"refractive_index_at_long_wavelengths": 1.73, "electronic_permittivity": 3.01, "refractive_index_at_589_nm": 1.77, "refractive_index_at_589_nm_by_polarisation": {"at 28° from a": 1.61, "along b": 1.84, "at 46° from c": 1.86}, "birefringence_at_long_wavelengths": 0.213, "birefringence_at_589_nm": 0.242, "abbe_number": 26, "onset_of_direct_absorption_at_1_per_μm_eV": 3.02, "onset_above_band_gap_eV": 0.04, "onset_of_direct_absorption_at_10_per_μm_eV": 4.66, "direct_absorption_at_589_nm_per_μm": 0, "efficiency_of_an_ideal_solar_cell_0.5_μm_thick_by_direct_absorption_percent": 2.3}, "structure": {"cell": {"a": 11.252, "b": 17.668, "c": 9.468, "beta": 107.55}, "sites": [["Cu", "4e", 0, 0.0749, 0.25], ["Ag", "4c", 0.25, 0.25, 0], ["Ag", "4e", 0, 0.7833, 0.25], ["C", "4e", 0, 0.6684, 0.25], ["C", "4e", 0, 0.8987, 0.25], ["C", "8f", 0.0891, 0.4008, 0.1255], ["C", "8f", 0.1598, 0.1822, 0.1082], ["C", "8f", 0.1706, 0.1469, 0.5091], ["C", "8f", 0.183, 0.0173, 0.5303], ["C", "8f", 0.1851, 0.4074, 0.2731], ["C", "8f", 0.2268, 0.478, 0.3334], ["C", "8f", 0.2391, 0.344, 0.3558], ["N", "4e", 0, 0.6026, 0.25], ["N", "4e", 0, 0.9644, 0.25], ["N", "8f", 0.1068, 0.1441, 0.1687], ["N", "8f", 0.1322, 0.0786, 0.4519], ["H", "8f", 0.0219, 0.447, 0.1077], ["H", "8f", 0.0398, 0.3468, 0.1121], ["H", "8f", 0.1323, 0.4044, 0.0364], ["H", "8f", 0.1267, 0.1952, 0.4436], ["H", "8f", 0.1494, 0.0369, 0.9818], ["H", "8f", 0.1875, 0.4704, 0.7765], ["H", "8f", 0.2116, 0.2874, 0.3149]], "relaxed_in": "r²SCAN+rVV10", "starting_structure": "a measured one from the Crystallography Open Database"}, "ground_state": {"method": "r²SCAN+rVV10", "program": "dft", "energy_above_hull_meV_per_atom": 278, "magnetic_order": "ferromagnetic", "kind_of_order_is_decided_in_this_method": false}, "notes_on_the_results": {"notes": ["Every transition is moved up by 1.77 eV, which makes the least direct gap 2.99 eV, as in HSE06. That is also its band gap, to within 0.02 eV.", "The transition across r²SCAN+rVV10's least direct gap, at a point near k = (0.34, 0.04, −0.34), is weak: its Kane energy 2|p|²/m is 0.05 eV, as a mean over polarisations. That is summed over the 2 transitions within about 0.03 eV of the lowest. The first transition at that point whose mean Kane energy is 1 eV or more lies 1.73 eV higher.", "Some polarisation reaches 1 per μm at 2.99 eV, and each has done so by 4.59 eV. But they don't all reach it at once until 5.33 eV.", "Up to 10 eV, the mean ε₂, smoothed by 0.1 eV, has peaks of 1.4 at 4.8 eV, 1.2 at 5.5 eV and 4.9 at 6.7 eV.", "Sunlight (AM1.5G) offers 2.0 mA/cm² above the band gap of 2.98 eV, of which a film 500 nm thick on a mirror, with no reflection at its front, absorbs 0.9. With only the radiative loss of a perfect absorber with that gap, a film's efficiency would be 2.3%. That is as uncertain as the absorption near the edge.", "The shift exceeds the gap that it corrects, so the strength of the absorption near the edge is uncertain. Where that absorption is strong, the index is uncertain too, even at long wavelengths. In a magnet one shift for all transitions is crude, and those within an ion's own shell, which colour many such crystals, are missing. Local fields, which are strong in a molecule or a molecular ion, would lower the index most along its bonds, and can halve the birefringence.", "The remaining notes are on the crystal's structure and ground state.", "Its volume ends 6% smaller than in the measured structure from which it began.", "The magnetic order is undecided, since the lowest states are too close to rank with confidence."]}, "run_times": {"this_property": ["HSE06 single point with band energies (78 atoms, 12 k-points, bands at 5 k-points, spin-polarised): 2.5 min on 32 vCPUs (AMD EPYC).", "r²SCAN+rVV10 single point with independent-particle optics (78 atoms, 48 k-points, 371 bands, k·p interpolation between the k-points, spin-polarised): 3.5 min on 16 vCPUs (AMD EPYC).", "r²SCAN+rVV10 single point with independent-particle optics (78 atoms, 48 k-points, 1 k-point for the optics, 95 empty bands, spin-polarised): 3.0 min on 16 vCPUs (AMD EPYC).", "Together these used 3.1 vCPU-hours."]}}